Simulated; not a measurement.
{"formula": "BaCaCu2Si2", "space_group": "P-3m1", "property": "electric field gradients and quadrupole couplings", "method": {"name": "r²SCAN", "program": "dft", "known_error": "In our tests on 74 crystals, 83 quadrupole couplings of various elements lay typically 10% from the measured ones, and within 25% four times in five, though small ones can be far off."}, "notes": ["The gradients are for atoms at rest. Vzz is the tensor's principal value of largest size. A coupling is the size of eQVzz/h, for the isotope's tabulated quadrupole moment Q (Stone, IAEA, INDC(NDS)-0833, 2021)."], "caution": "Some of these results are doubtful; see the notes after them.", "values": {"sites": {"Ba": {"Vzz_1e21_V_per_m2": -15.4, "asymmetry": 0.0, "isotope": "137Ba", "quadrupole_coupling_size_MHz": 87.9, "highest_NQR_line_MHz": 44.0}, "Ca": {"Vzz_1e21_V_per_m2": -1.12, "asymmetry": 0.0, "isotope": "43Ca", "quadrupole_coupling_size_MHz": 1.1, "highest_NQR_line_MHz": 0.236}, "Cu": {"Vzz_1e21_V_per_m2": 4.04, "asymmetry": 0.0, "Vzz_axis": "along c", "isotope": "63Cu", "quadrupole_coupling_size_MHz": 21.5, "highest_NQR_line_MHz": 10.7}, "Si": {"Vzz_1e21_V_per_m2": null}}}, "structure": {"cell": {"a": 4.1, "c": 9.254}, "sites": [["Ba", "1a", 0, 0, 0], ["Ca", "1b", 0, 0, 0.5], ["Cu", "2d", "1/3", "2/3", 0.2768], ["Si", "2d", "1/3", "2/3", 0.7293]], "relaxed_in": "r²SCAN", "starting_structure": "a calculated one from the Alexandria database"}, "ground_state": {"method": "r²SCAN", "program": "dft", "energy_above_hull_meV_per_atom": 53, "magnetic_order": "none"}, "notes_on_the_results": {"notes": ["In 10²¹ V/m², Vzz comes out as −0.4 (asymmetry 0.00) at Si. That isn't given as a value, since it changes much with the k-points.", "By Löwdin's projections, Cu's d orbitals hold 9.69 electrons, and dxy + dx²−y² − (dxz + dyz)/2 − dz² is −0.09, with z along the axis of Vzz. These counts move charge from anions to cations, so they compare only between sites with like neighbours, and to about 0.03 electron. A positive imbalance makes Vzz more positive, but uneven p orbitals, which aren't counted, often outweigh it.", "At Ba and Ca, a coarser mesh of k-points may change the gradient by up to a quarter, or by 0.04 × 10²¹ V/m² where it is small."]}, "run_times": {"this_property": ["r²SCAN single point with electric field gradients (6 atoms, 3,087 k-points): 12 s on 16 vCPUs (AMD EPYC).", "r²SCAN single point with electric field gradients (6 atoms, 1,701 k-points): 24 s on 4 vCPUs (AMD EPYC).", "r²SCAN single point (6 atoms, 882 k-points): 21 s on 4 vCPUs (AMD EPYC).", "Together these used 6.2 vCPU-minutes."]}}